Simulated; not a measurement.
{"material": "amorphous Ti₀.₈Hf₀.₂O₂ on 4H-SiC", "family": "amorphous insulators on GaN and silicon carbide", "design": {"channel": "4H-SiC", "host": "Ti", "guest": "Hf", "share": 0.2, "nitrogen": 0}, "what": "one cell of amorphous Ti₀.₈Hf₀.₂O₂", "formula": "Hf7Ti28O70", "method": "Quenched from the melt with the learned potential PET-MAD, which also gave the vibrations, and relaxed with its cell in r²SCAN (our DFT code). The gap with vibrations is from one snapshot, so its difference from the gap at rest is noisy. A gap is at Γ. It passes over one filled level for every 20 anions, and up to as many empty ones that are spread over fewer than ten atoms. The number of empty levels that are passed over is 1 in r²SCAN, 0 in HSE06, and in dielectric-dependent PBE0 0 at rest and 1 in the snapshot. So those four gaps may not all end on the same level. With no empty level passed over in each, and the same filled ones, the gaps would be 3.31, 4.52, 4.90 and 4.48 eV. Our DFT code is version 0.2.0, and VASP is version 6.6.1, in our patched build r10. PET-MAD gives forces in two ways, as the gradient of its energy and by a quicker direct prediction, which needn't agree with it. This cell was quenched with the gradient, and the glasses in the method's own check against measurements with the direct forces. The optical permittivity is from r²SCAN in VASP.", "check_against_measurements": {"summary": "Barriers for holes were compared with 18 photoemission values from three groups, mostly of simple oxides on GaN. A change of insulator within one group's values was 0.63 eV off, against 1.03 eV for predicting no change, but among the metal oxides alone it was hardly better than predicting no change. Barriers for electrons failed the same check (1.6 eV off, no better than no change), and oxynitrides, the interface's own dipole and the other properties are unchecked.", "properties": {"barrier for holes": {"bar": "missed, with an error in a change of 0.63 eV, where 0.5 was allowed and predicting no change gives 1.03", "least_change_taken_as_resolved": "0.65 eV"}}, "failed": {"barrier for electrons": "an error in a change of 1.63 eV, against a bar of 0.50 and 1.60 for predicting no change"}}, "known_limit": "Against 12 measured cases on GaN and SiC, ten of this method's conduction edges were within about 0.8 eV, as often high as low. MgO's was about 3 eV too low, and that of an oxide of Al and Ti 1.5 eV too high. So a change in the barrier for electrons between insulators was no better than predicting none.", "caveats": ["By our own rule, a cell is partly crystallised if its cations' strongest Bragg peak is over half a perfect crystal's. Glassy ones have 0.15 to 0.4 of it, and some lie between.", "The hybrid's gaps of these glasses can miss those of real films by about 2 eV either way. Silica's is 9.9 eV against a measured 8.9 (Afanas'ev and Stesmans, 2000), and MgO's barriers on GaN are 2.3 eV for holes and 0.1 for electrons, against a measured 1.2 and 2.8 (Supardan and colleagues, 2019)."], "quench_ps": 14.1, "partly_crystallised": false, "density_g_cm3": 4.577, "optical_permittivity_zz": 4.746, "gap_ev": {"r2scan": 3.395, "hse06": 4.517, "dielectric_dependent_pbe0": 4.902, "dielectric_dependent_pbe0_with_vibrations": 4.55}, "cations": {"Hf": {"anions_around": 6.571, "median_bond_angstrom": 2.107}, "Ti": {"anions_around": 5.429, "median_bond_angstrom": 1.914}}, "largest_force_left_ev_angstrom": 0.033, "structure_from_learned_potential": {"lattice_angstrom": [[11.143, 0.0, 0.0], [0.0, 11.143, 0.0], [0.0, 0.0, 11.143]], "sites_fractional": [["O", 0.6453, 0.8155, 0.3783], ["Hf", 0.9741, 0.4811, 0.2065], ["Ti", 0.0445, 0.8675, 0.7735], ["O", 0.8341, 0.4326, 0.5936], ["Ti", 0.1196, 0.9763, 0.0213], ["Ti", 0.3317, 0.1796, 0.4049], ["O", 0.73, 0.2557, 0.4129], ["O", 0.708, 0.9069, 0.5994], ["O", 0.7512, 0.9439, 0.089], ["O", 0.3007, 0.1486, 0.5697], ["O", 0.5071, 0.8005, 0.7359], ["O", 0.9352, 0.7795, 0.6828], ["O", 0.7751, 0.0653, 0.2936], ["Ti", 0.6165, 0.1539, 0.2977], ["O", 0.1002, 0.5125, 0.6098], ["Ti", 0.6362, 0.191, 0.7766], ["Hf", 0.8953, 0.188, 0.368], ["Ti", 0.193, 0.6406, 0.5668], ["Hf", 0.4813, 0.4586, 0.9223], ["Ti", 0.2888, 0.4875, 0.14], ["O", 0.8816, 0.8696, 0.3357], ["O", 0.7601, 0.1983, 0.6685], ["O", 0.0092, 0.8718, 0.1325], ["O", 0.0898, 0.0194, 0.6429], ["O", 0.5571, 0.0119, 0.2271], ["Ti", 0.2166, 0.3378, 0.8818], ["Ti", 0.5225, 0.6523, 0.6718], ["O", 0.186, 0.0932, 0.1072], ["O", 0.6868, 0.6662, 0.6215], ["Ti", 0.4683, 0.9196, 0.3608], ["O", 0.1562, 0.9928, 0.8608], ["O", 0.6662, 0.2394, 0.1573], ["O", 0.0832, 0.7296, 0.476], ["O", 0.4965, 0.1365, 0.6883], ["O", 0.2805, 0.5797, 0.4498], ["Ti", 0.9853, 0.4247, 0.5349], ["O", 0.6125, 0.4577, 0.4852], ["Ti", 0.6556, 0.5696, 0.1585], ["Ti", 0.8905, 0.9714, 0.1978], ["O", 0.2289, 0.643, 0.134], ["O", 0.7989, 0.5057, 0.192], ["O", 0.9547, 0.2958, 0.2268], ["O", 0.1716, 0.7862, 0.6984], ["Ti", 0.3273, 0.7879, 0.7626], ["Ti", 0.112, 0.2222, 0.1843], ["O", 0.3525, 0.9562, 0.7275], ["O", 0.32, 0.7289, 0.9085], ["O", 0.364, 0.3956, 0.7855], ["O", 0.9521, 0.0565, 0.0109], ["Ti", 0.7038, 0.304, 0.0194], ["O", 0.635, 0.459, 0.0288], ["O", 0.9863, 0.2366, 0.7818], ["O", 0.5737, 0.33, 0.6761], ["O", 0.9086, 0.9938, 0.7839], ["O", 0.221, 0.8487, 0.0747], ["Ti", 0.4019, 0.282, 0.6643], ["O", 0.2018, 0.2297, 0.318], ["Ti", 0.9634, 0.4902, 0.9045], ["Ti", 0.6581, 0.6601, 0.4385], ["O", 0.6783, 0.7223, 0.1269], ["O", 0.0422, 0.7972, 0.9217], ["O", 0.5511, 0.5603, 0.8008], ["Ti", 0.0861, 0.731, 0.0837], ["O", 0.112, 0.453, 0.8426], ["O", 0.4386, 0.5862, 0.0591], ["O", 0.8754, 0.3635, 0.981], ["O", 0.0125, 0.6665, 0.2334], ["O", 0.6361, 0.0221, 0.8092], ["O", 0.1446, 0.4071, 0.1702], ["O", 0.9884, 0.4807, 0.3864], ["Hf", 0.438, 0.4949, 0.4177], ["Ti", 0.7411, 0.9463, 0.449], ["Ti", 0.9508, 0.2103, 0.9328], ["O", 0.8667, 0.5732, 0.8127], ["O", 0.3442, 0.6482, 0.6722], ["O", 0.0015, 0.0854, 0.2545], ["O", 0.3806, 0.442, 0.2577], ["O", 0.581, 0.5784, 0.3045], ["O", 0.4985, 0.6473, 0.5039], ["O", 0.0062, 0.5766, 0.0343], ["O", 0.8224, 0.6513, 0.4293], ["O", 0.3208, 0.3879, 0.0046], ["O", 0.3808, 0.3527, 0.52], ["Ti", 0.3678, 0.7493, 0.0667], ["Hf", 0.5346, 0.9615, 0.6423], ["Hf", 0.9322, 0.1171, 0.6507], ["Ti", 0.9573, 0.7244, 0.378], ["O", 0.2566, 0.2087, 0.7832], ["O", 0.8758, 0.0489, 0.4946], ["O", 0.0985, 0.2633, 0.9937], ["O", 0.4965, 0.8503, 0.0136], ["O", 0.5722, 0.2877, 0.9099], ["O", 0.7692, 0.174, 0.9199], ["Ti", 0.2327, 0.0646, 0.7056], ["Hf", 0.7789, 0.9726, 0.9095], ["O", 0.7573, 0.8033, 0.8574], ["O", 0.595, 0.0372, 0.4514], ["Ti", 0.8034, 0.7088, 0.7373], ["O", 0.3448, 0.029, 0.3531], ["Ti", 0.6988, 0.3471, 0.5562], ["Ti", 0.5924, 0.865, 0.1378], ["O", 0.449, 0.8072, 0.2293], ["O", 0.4802, 0.2276, 0.3421], ["O", 0.4386, 0.8798, 0.513], ["O", 0.9869, 0.2545, 0.5188]]}, "structure_after_r2scan": {"lattice_angstrom": [[10.694, -0.278, 0.047], [-0.278, 11.225, 0.045], [0.047, 0.045, 11.22]], "sites_fractional": [["O", 0.6541, 0.8216, 0.3786], ["Hf", 0.971, 0.4708, 0.2107], ["Ti", 0.0297, 0.8617, 0.7932], ["O", 0.8274, 0.4373, 0.6055], ["Ti", 0.141, 0.9834, 0.0353], ["Ti", 0.3179, 0.1814, 0.4074], ["O", 0.7371, 0.2514, 0.4198], ["O", 0.7287, 0.9529, 0.6032], ["O", 0.7642, 0.9505, 0.0937], ["O", 0.274, 0.1452, 0.5684], ["O", 0.5095, 0.8088, 0.7163], ["O", 0.9167, 0.7735, 0.7031], ["O", 0.7875, 0.0768, 0.297], ["Ti", 0.6201, 0.1611, 0.3033], ["O", 0.0985, 0.5197, 0.5991], ["Ti", 0.619, 0.1921, 0.778], ["Hf", 0.9191, 0.2086, 0.3765], ["Ti", 0.1987, 0.6418, 0.5463], ["Hf", 0.4928, 0.4673, 0.9083], ["Ti", 0.2995, 0.4897, 0.1315], ["O", 0.8851, 0.8811, 0.3361], ["O", 0.7507, 0.2012, 0.675], ["O", 0.0304, 0.8744, 0.1529], ["O", 0.0648, 0.9986, 0.6637], ["O", 0.5625, 0.0132, 0.2322], ["Ti", 0.2128, 0.3401, 0.8733], ["Ti", 0.5191, 0.6601, 0.6578], ["O", 0.2177, 0.1066, 0.1071], ["O", 0.6911, 0.6843, 0.6052], ["Ti", 0.4522, 0.9273, 0.3554], ["O", 0.1541, 0.9928, 0.8723], ["O", 0.6571, 0.2458, 0.1616], ["O", 0.095, 0.7463, 0.4712], ["O", 0.4883, 0.143, 0.6651], ["O", 0.2763, 0.5733, 0.4281], ["Ti", 0.9806, 0.4121, 0.5471], ["O", 0.6104, 0.4483, 0.4784], ["Ti", 0.6521, 0.5715, 0.1498], ["Ti", 0.9095, 0.9873, 0.1982], ["O", 0.2447, 0.6456, 0.122], ["O", 0.7943, 0.498, 0.1876], ["O", 0.9503, 0.2842, 0.2017], ["O", 0.158, 0.7843, 0.7204], ["Ti", 0.3237, 0.7927, 0.7581], ["Ti", 0.1167, 0.2241, 0.1724], ["O", 0.3443, 0.9584, 0.7177], ["O", 0.3463, 0.7366, 0.9035], ["O", 0.3623, 0.4051, 0.7748], ["O", 0.9792, 0.0674, 0.0457], ["Ti", 0.6976, 0.3005, 0.0183], ["O", 0.6466, 0.4606, 0.0138], ["O", 0.9823, 0.2008, 0.7881], ["O", 0.5679, 0.3367, 0.683], ["O", 0.8798, 0.9802, 0.8195], ["O", 0.2411, 0.8519, 0.0708], ["Ti", 0.3887, 0.284, 0.6608], ["O", 0.1968, 0.2434, 0.3204], ["Ti", 0.9622, 0.4848, 0.9109], ["Ti", 0.6662, 0.6675, 0.4297], ["O", 0.6997, 0.7231, 0.1388], ["O", 0.0361, 0.7866, 0.9415], ["O", 0.5696, 0.5752, 0.7865], ["Ti", 0.0922, 0.7313, 0.0883], ["O", 0.1022, 0.4465, 0.8277], ["O", 0.465, 0.5935, 0.0543], ["O", 0.8723, 0.351, 0.9756], ["O", 0.0258, 0.6537, 0.2416], ["O", 0.6018, 0.0241, 0.8038], ["O", 0.1507, 0.4092, 0.1691], ["O", 0.9662, 0.413, 0.3861], ["Hf", 0.4379, 0.486, 0.4065], ["Ti", 0.7549, 0.9631, 0.4392], ["Ti", 0.9414, 0.1924, 0.9375], ["O", 0.8541, 0.5595, 0.8252], ["O", 0.336, 0.6559, 0.6604], ["O", 0.0236, 0.0944, 0.2699], ["O", 0.3963, 0.4357, 0.2418], ["O", 0.5855, 0.5815, 0.301], ["O", 0.4991, 0.6388, 0.4944], ["O", 0.0122, 0.5681, 0.0406], ["O", 0.8387, 0.6487, 0.4164], ["O", 0.3237, 0.4027, 0.9918], ["O", 0.3649, 0.3505, 0.5159], ["Ti", 0.3846, 0.754, 0.0633], ["Hf", 0.5312, 0.9719, 0.6254], ["Hf", 0.8973, 0.0861, 0.6625], ["Ti", 0.969, 0.7419, 0.3668], ["O", 0.258, 0.2091, 0.7808], ["O", 0.8989, 0.0561, 0.4858], ["O", 0.102, 0.2682, 0.9897], ["O", 0.5405, 0.8639, 0.0171], ["O", 0.5607, 0.2884, 0.9078], ["O", 0.7538, 0.1606, 0.9312], ["Ti", 0.2172, 0.061, 0.7093], ["Hf", 0.7203, 0.9465, 0.9144], ["O", 0.7268, 0.781, 0.8624], ["O", 0.5898, 0.0353, 0.4477], ["Ti", 0.7829, 0.6859, 0.7504], ["O", 0.3284, 0.0301, 0.3504], ["Ti", 0.6929, 0.3447, 0.5583], ["Ti", 0.6141, 0.8656, 0.1593], ["O", 0.4493, 0.8077, 0.2242], ["O", 0.4795, 0.2285, 0.353], ["O", 0.4267, 0.8752, 0.5045], ["O", 0.9854, 0.2493, 0.551]]}, "run_times": ["r²SCAN and HSE06 on the channel's crystal in our DFT code (8 atoms): 8 s on 16 vCPUs (Intel Xeon).", "melt and quench of the insulator on the channel with PET-MAD, 10 runs (270 atoms): 1,122 to 3,413 s each on 16 vCPUs (AMD EPYC, Intel Xeon).", "r²SCAN relaxation of the stack in our DFT code, 10 runs (366 atoms): 233 to 692 s each on 16 vCPUs (AMD EPYC, Intel Xeon).", "melt, quench and vibrations of the glass with PET-MAD, on its energy's gradient, 6 runs (105 atoms): 3,963 to 4,126 s each on 4 vCPUs (AMD EPYC).", "r²SCAN relaxation of the glass in our DFT code, 6 runs (105 atoms): 159 to 551 s each on 16 vCPUs (AMD EPYC, Intel Xeon).", "levels of the glass in our DFT code, once with HSE06 and twice with dielectric-dependent PBE0, 6 runs (105 atoms): 315 to 553 s each on 16 vCPUs (AMD EPYC, Intel Xeon)."]}